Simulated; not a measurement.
{"formula": "CaNi4O8", "space_group": "R-3m", "property": "altermagnetism and spin splitting", "method": {"name": "r²SCAN+U (U = 2.4 eV on Ni)", "program": "dft", "known_error": "Its classing of a given order agreed with a second analysis for all 137 antiferromagnets in our tests, so it is as sure as the calculated order and structure."}, "notes": ["The remaining notes are on the crystal's structure and ground state.", "In our tests on oxides of divalent Mn or Ni, the gap in r²SCAN with a U was mostly too narrow, by up to 1.8 eV.", "r²SCAN+U can choose the wrong magnetic order, or give one to a crystal that really has none."], "values": {"is_altermagnet": false, "largest_spin_moment_within_a_sphere_μB": 1.68}, "structure": {"cell": {"a": 5.662, "c": 16.746}, "sites": [["Ca", "3a", 0, 0, 0], ["Ni", "3b", 0, 0, 0.5], ["Ni", "9d", 0.5, 0, 0.5], ["O", "6c", 0, 0, 0.2233], ["O", "18h", 0.1557, 0.8443, 0.1073]], "relaxed_in": "r²SCAN+U (U = 2.4 eV on Ni)", "starting_structure": "a calculated one from the Materials Project"}, "ground_state": {"method": "r²SCAN+U", "program": "dft", "energy_above_hull_meV_per_atom": 24, "magnetic_order": "antiferromagnetic"}, "notes_on_the_results": {"notes": ["In the calculated order, spins are opposed in 2/3 of the Ni1–Ni1 pairs at 5.66 Å and in 1/3 at 6.47 Å. An element's sites are numbered as they come in the structure. The real crystal's pattern can be another.", "It isn't an altermagnet, since a translation takes one spin's atoms to the other's, which makes the two spins' bands the same at every k-point. None of the orders that were searched is one."]}}